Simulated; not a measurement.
{"formula": "Zr5Ge3N", "space_group": "P6_3/mcm", "property": "surface energy and work function", "of": {"face": "(1 1 -2 2)", "termination": "Ge, with 2 Zr at 0.09 Å beneath it as cut"}, "method": {"name": "r²SCAN on a slab", "program": "dft", "known_error": "In our r²SCAN tests, work functions were 0.2 eV too low on average and up to 0.7 (37 faces of 16 crystals), and five elements' mean surface energies within 21% of measurement; compounds' are untested."}, "notes": ["The surface stress is rough: in our test on one face of a metal, it went from 0.8 to 1.9 N/m with the mesh and the thickness.", "The cut breaks 23.6 Zr–Zr (2.83 to 3.45 Å), 22.1 Zr–Ge (2.81 to 3.15 Å) and 4.4 Zr–N (2.33 Å) bonds per nm², for the two new faces together.", "The slab is bare and stoichiometric. A learned potential (PET-OMat) chose its cut and starting positions, from which r²SCAN relaxed it. A reconstruction may have been missed, and no other thickness was tried."], "structure": {"cell": {"a": 7.997, "c": 5.66}, "sites": [["Zr", "4d", "1/3", "2/3", 0], ["Zr", "6g", 0.2317, 0, 0.25], ["Ge", "6g", 0.596, 0, 0.25], ["N", "2b", 0, 0, 0]], "relaxed_in": "r²SCAN", "starting_structure": "a guess, made by putting other elements into another crystal's structure, and relaxing or resizing it with learned potentials", "slab": {"atoms": 90, "thickness_A": 11.5, "surface_cell": {"a": 9.8, "b": 13.85, "gamma": 90.0}}}, "values": {"surface_energy_J_per_m2": 1.76, "work_function_eV": 3.61, "tensile_surface_stress_averaged_over_directions_N_per_m": 1.6, "outer_atoms_move_out_from_slab_middle_A": {"Ge": -0.16}}, "ground_state": {"method": "r²SCAN", "program": "dft", "energy_above_hull_meV_per_atom": 0, "magnetic_order": "none"}, "run_times": {"this_property": ["The learned potential PET-OMat, first guess at the structure, which DFT may not use (18 atoms): 7 s on 4 vCPUs (AMD EPYC).", "The learned potential PET-OMat, screening and relaxations of candidate slabs, 3 runs (at most 112 atoms): from 51 s (1 face) to 3.8 min (12 faces) on 16 vCPUs (AMD EPYC), summing to 6.0 min.", "r²SCAN relaxation in a fixed cell, 5 runs (cell with vacuum): from 43 s (36 atoms, 25 k-points, 7 steps) to 3.2 min (90 atoms, 12 k-points, 8 steps) on 16 vCPUs, summing to 8.9 min.", "r²SCAN single point, 9 runs: from 27 s (18 atoms, 588 k-points) to 2.8 min (18 atoms, 696 k-points) on 16 vCPUs (Intel Xeon), summing to 14 min.", "Together these used 7.7 vCPU-hours.", "These runs were for 5 cuts of its faces together."]}}